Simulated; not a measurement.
{"formula": "Co(BF4)F", "space_group": "C2/c", "property": "Bader charges", "method": {"name": "r²SCAN+U (U = 2.3 eV on Co), with Bader's analysis of the density", "program": "our DFT code", "known_error": "In our tests on over 100 crystals, our DFT code's and VASP's mean charges of an element differed by 0.01 e in the median, and by about 0.3 e at most, in perchlorates, where our DFT code's match a calculation with all the electrons."}, "notes": ["Sites are numbered by element in the order of the structure's list, and are given only where an element's atoms differ by 0.05 e or more.", "A Bader charge is not an oxidation state: in a salt it's usually smaller, and in an alloy it also counts how the atoms share the space.", "Our own script averages the atoms' charges, and gives any maximum of the density on a bond between two like atoms of a non-metal or metalloid to those atoms.", "The remaining notes are on the crystal's structure and ground state.", "In our tests on five chlorides and bromides, the gap in r²SCAN with a U was up to 1.5 eV too narrow. We have tested no fluoride, whose gap may be several eV too narrow.", "r²SCAN+U can choose the wrong magnetic order, or give one to a crystal that really has none."], "values": {"mean_charges_e": {"Co": 1.59, "B": 2.52, "F": -0.82}, "charges_of_unlike_sites_e": {"F1": -0.75, "F2": -0.84, "F3": -0.84}, "mean_basin_volumes_Å3": {"Co": 9.6, "B": 1.0, "F": 14.9}}, "structure": {"cell": {"a": 6.788, "b": 8.25, "c": 7.151, "beta": 116.93}, "sites": [["Co", "4a", 0, 0, 0], ["B", "4e", 0, 0.3279, 0.25], ["F", "4e", 0, 0.9159, 0.25], ["F", "8f", 0.0903, 0.2302, 0.1478], ["F", "8f", 0.1658, 0.4259, 0.3982]], "relaxed_in": "r²SCAN+U (U = 2.3 eV on Co)", "starting_structure": "a guess, made by putting other elements into another crystal's structure, and relaxing or resizing it with learned potentials"}, "ground_state": {"method": "r²SCAN+U", "program": "our DFT code", "energy_above_hull_meV_per_atom": 0, "magnetic_order": "antiferromagnetic"}, "notes_on_the_results": {"notes": ["The basins leave out 5% of the cell, where the density is under 0.001 electrons per bohr³."]}, "run_times": {"this_property": ["Our DFT code, r²SCAN+U single point with Bader charges (28 atoms, 120 k-points, spin-polarised): 29 s on 16 vCPUs (AMD EPYC)."]}}